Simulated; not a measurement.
{"formula": "Ag4Ni2F9", "space_group": "C2/c", "property": "magnetic moments under pressure", "method": {"name": "r²SCAN+U (U = 2.4 eV on Ni), from cells of slightly less and more volume with the shape and atoms relaxed, at 0 K", "program": "dft", "known_error": "In our tests of r²SCAN on three strongly magnetic metals, the net moment's fall with pressure was within 12% of the measured one in two of them, but three times too small in YFe₂, and in 29 crystals whose d ln m/d ln V was 1 or more, another meta-GGA found no magnetic order in half, and typically differed by a factor of two in the rest."}, "notes": ["The remaining notes are on the crystal's structure and ground state.", "r²SCAN+U can choose the wrong magnetic order, or give one to a crystal that really has none."], "caution": "Some of these results are doubtful; see the notes after them.", "structure": {"cell": {"a": 9.985, "b": 5.706, "c": 14.872, "beta": 96.17}, "sites": [["Ag", "8f", 0.1632, 0.0182, 0.1862], ["Ag", "8f", 0.1787, 0.0312, 0.4823], ["Ni", "8f", 0.0052, 0.4898, 0.845], ["F", "4e", 0, 0.7693, 0.25], ["F", "8f", 0.0019, 0.2019, 0.4078], ["F", "8f", 0.1317, 0.3737, 0.2564], ["F", "8f", 0.1394, 0.3306, 0.5999], ["F", "8f", 0.1599, 0.3555, 0.9222]], "relaxed_in": "r²SCAN+U (U = 2.4 eV on Ni)", "starting_structure": "a calculated one from the Alexandria database"}, "values": {"log_moment_slope_with_log_volume": 0.06, "hydrostatic_bulk_modulus_GPa": 56.8}, "ground_state": {"method": "r²SCAN+U", "program": "dft", "energy_above_hull_meV_per_atom": 64, "magnetic_order": "ferromagnetic", "kind_of_order_is_decided_in_this_method": false}, "notes_on_the_results": {"notes": ["With 2% less and more volume (steps of 0.02 in ln V), and the shape and atoms relaxed, in the same magnetic order, the pressure changes by +1.19 and −1.09 GPa, which is a bulk modulus of 56.8 GPa. Each 1% of volume changes a by −0.06%, b by 0.14% and c by 0.95%, and the angles too.", "The integral of the spin density's size, which is 0.32 μB per atom, changes by −0.11% when squeezed and by +0.13% when stretched, so d ln m/d ln V is 0.06. The net moment doesn't change.", "In this method a strain lowers the structure's energy, so it is mechanically unstable, and these results are for it with its symmetry kept.", "The remaining notes are on the crystal's structure and ground state.", "The magnetic order is undecided, since the lowest states are too close to rank with confidence.", "The ground state's Fermi level lies about 0.1 eV below a gap of about 1.8 eV, with 2 holes between them for every 30 atoms.", "The crystal comes out as a metal with its U, which suits insulators: a U favours moments, and an order of charges or orbitals that would open a gap can be missed."]}, "run_times": {"this_property": ["r²SCAN+U relaxation in a fixed cell, 9 runs (30 atoms, 225 k-points, spin-polarised): from 86 s (4 steps) to 7.5 min (5 steps) on 16 vCPUs, summing to 46 min."]}}